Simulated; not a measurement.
{"formula": "Am2Bi", "space_group": "I4/mmm", "property": "optical response and colour of a metal", "method": {"name": "r²SCAN+rVV10", "program": "dft", "known_error": "In our tests on 21 metals, its reflectance near 633 nm missed the measured one by 4 percentage points in the median, but by 19 to 28 in copper, TiN and AuAl₂, and in an earlier test by 38 in VN."}, "notes": ["The spectrum is that of independent particles, without local fields or spin–orbit coupling. The free electrons' damping isn't calculated, but taken as 0.1 eV. The transitions between bands are smeared by 0.1 eV, and their lifetimes, which would smooth peaks and dips, are left out.", "A reflectance is a flat surface's at normal incidence, and the colour is that of its mirror reflection in daylight. They and ε are means over polarisations. The film is free-standing and has that mean ε, and the sunlight is AM1.5G. The sphere is far smaller than the wavelength, and a value for a range is a mean over photon energy. The dip is the lowest clear local minimum from 390 to 750 nm, and its place is only rough.", "These are the figures of the magnetic order that is given, and can change much with that order. The plasma energy and colour can be far off if the moments are false. Correlation, which makes the electrons of a narrow f band heavier, is left out, so the real plasma energies are probably lower. r²SCAN+rVV10 misplaces the f levels of Am, so the transitions from or to them are unreliable.", "The lowest plasmon is taken as the first energy at which ε₁ rises through zero with an ε₂ under 2, or under 5 if that zero is sharp. The strongest peak of energy loss can lie far higher. Over 8 eV ε₁ often grazes zero, so the plasmon can be many eV wide, and another zero could have counted. Its energy hasn't been tested against measurement.", "The remaining notes are on the crystal's structure and ground state.", "Nearly all the compounds of Am from which the hull is built are copies of like elements' compounds, so a missing competing phase is likelier than usual.", "A partly filled 5f shell has several states in r²SCAN, and a calculation can end in one that is up to 0.1 eV per atom above the lowest, with another gap and another ranking of the magnetic orders. In our tests, r²SCAN's volumes for metals with moments on americium ran from 4 to 15% too large. In our tests against measurement, r²SCAN bound trivalent americium too weakly, by about 0.8 eV for each Am atom, and tetravalent by 0.4. So it can make americium divalent where it really isn't.", "The ground state's moments on americium are the spins alone, without the orbital moments that spin–orbit coupling brings. In trivalent americium, the usual kind, the orbital moment cancels the spin, so americium may really have no moment.", "DFT can miss strong correlation in the 5f bands of americium, so the real states at the Fermi level may be quite different.", "r²SCAN+rVV10 can give a metal moments that are too large, or that the real one lacks, and can choose the wrong order."], "caution": "The crystal's structure or ground state is in some doubt; see the notes after the results.", "structure": {"cell": {"a": 4.714, "c": 17.371}, "sites": [["Am", "4c", 0, 0.5, 0], ["Am", "4e", 0, 0, 0.1717], ["Bi", "4e", 0, 0, 0.36]], "relaxed_in": "r²SCAN+rVV10", "starting_structure": "a guess, made by putting other elements into another crystal's structure, with its cell estimated from like compounds, by learned potentials and a fit to DFT's volumes"}, "values": {"unscreened_plasma_energy_of_free_electrons_eV": 2.24, "least_unscreened_plasma_energy_over_polarisations_eV": 1.14, "polarisation_of_plasmon_and_onset": "across c", "lowest_plasmon_eV": 10.92, "interband_onset_eV": null, "reflectance_percent": {"450 nm": 37, "550 nm": 35, "633 nm": 33, "650 nm": 33}, "permittivity_at_633_nm": {"ε1": 6.3, "ε2": 8.4}, "dip_in_reflectance": {"wavelength_nm": 670, "reflectance_percent": 33}, "interband_ε2": {"0.5 eV": 39, "0.75 eV": 31, "1 eV": 17, "1.25 eV": 12, "1.5 eV": 10, "2 eV": 8.3, "3 eV": 11, "5 eV": 9.1}, "colour_CIELAB": {"L*": 66, "a*": -2, "b*": -3, "C*": 4}, "sunlight_absorbed_by_an_opaque_piece_percent": 58, "daylight_through_a_10_nm_film_percent": 41, "width_of_hyperbolic_range_eV": 0.0, "absorption_of_a_small_sphere_in_water_um2_per_um3": {"400 to 700 nm": 14, "700 to 1350 nm": 9.5}, "mean_interband_ε2_from_800_to_2500_nm": 21}, "ground_state": {"method": "r²SCAN+rVV10", "program": "dft", "energy_above_hull_meV_per_atom": 0, "magnetic_order": "ferromagnetic"}, "notes_on_the_results": {"notes": ["The free electrons' plasma energy is 2.24 eV (2.6 across c and 1.1 along c). The plasmon is given for light polarised across c, where the crystal conducts best. That polarisation's ε₁ first rises through zero at 1.21 eV, but with an ε₂ of 13 that is too damped to count as a plasmon. The lowest zero that is sharp, or has little loss, is the plasmon at 10.92 eV.", "Up to 8 eV, the mean ε₂ of the transitions between bands has a local peak of 11 at 2.5 eV. For light polarised across c, the ε₂ of the transitions between bands is already over 1 at 0.3 eV, the lowest energy that is looked at, so no onset is given. A clear window, in which it stays under 1 just above the plasmon, is looked for only where the plasmon lies under 5 eV.", "The absorption of a small sphere of it in water has no strong, clear peak between 0.5 and 5 eV, but rises to 53 μm² per μm³ by 5 eV. The sphere's plasmon needs ε₁ near −3.5 and a small ε₂.", "From 0.3 eV, the lowest energy that is looked at, to 0.90 eV, ε₁ is negative for one polarisation and positive for another, and that is the widest of several such stretches. But to count as hyperbolic it has to be larger in size than ε₂ in both, and no such range is 0.05 eV wide. Within that stretch it comes nearest at 0.30 eV, where ε is −32 + 57i across c and 26 + 42i along c.", "The remaining notes are on the crystal's structure and ground state.", "Spin–orbit coupling takes the ground state's density of states at the Fermi level from 0.55 to 0.99 per eV per atom. So large a change may come from a sharp peak, and is then unreliable."]}, "run_times": {"this_property": ["r²SCAN+rVV10 single point with independent-particle optics (6 atoms, 512 k-points, 101 empty bands, k·p interpolation between the k-points, spin-polarised): 16 min on 16 vCPUs (Intel Xeon)."]}}